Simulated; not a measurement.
{"material": "amorphous SiO₂/largely crystalline HfO₂ with an oxide layer of 75% Ti and 25% In", "family": "dipole layers between amorphous silica and largely crystalline hafnia", "design": {"dopant": "In", "codopant": "Ti", "share": 75}, "added_cations_1e14_per_cm2": {"In": 1.81, "Ti": 5.44}, "method": "Learned potentials made this structure. NEP89 quenched the two films, and PET-MAD relaxed them, and then, with every mass set to 25 u, melted the middle of the stack at 5000 K, held it at 3200 K for 4.5 ps, cooled it to 1400 K in 9 ps and then to 100 K, and relaxed it. r²SCAN at 500 eV (PAW, Γ point, dipole correction) then relaxed it for up to 12 steps, towards 0.12 eV/Å. Atoms tagged 0 stayed where the potentials put them, and those tagged 2 moved as one body. The undoped stacks' and crystalline oxides' values were calculated beforehand in the DFT code, with the same PAW files. A threshold shift is the vacuum step of a blank, which is the same stack with a layer of HfO₂, less this stack's.", "check_against_measurements": "This method missed its check: for six elements, differences between mean shifts were 0.32 V off, where 0.25 was allowed and predicting no change gives 0.44. That supports a large change's direction, and not its size. The other quantities are unchecked. No measured shift was compared for In. Measured with Ti alone, in other stacks: about +0.25 V for 1 nm of its oxide (Maeng et al., Applied Physics Letters 96, 082905, 2010).", "limits": "There is no silicon channel, gate metal or fixed charge, and the layer was put at the interface by hand. The potentials have no explicit long-range electrostatics. PET-MAD's energies favour large dipoles more than r²SCAN's do, so it probably exaggerates differences between layers. The slab's free faces can set its gap. The melt's height is fixed by an assumed volume for each oxide, which the added thickness mostly repeats.", "note": "This is one small glass. Its step scatters from glass to glass by 0.6 to 1.2 V, depending on the layer, so only the mean of many is a prediction. A state's shares are as the DFT code divides it among the atoms, and another division would give other shares.", "zero_of_the_shifts": "The blank only adds HfO₂ to HfO₂, which should shift nothing, yet its vacuum step lies 0.26 ± 0.05 V from that of the stack with no layer, for an unknown cause. So the zero of these shifts is unsure by about that much, and those from the blank were mostly more negative than the measured ones. This layer's mean shift is negative from the blank and positive from the stack with no layer, so the calculation doesn't show which way it moves a threshold.", "threshold_shift_of_all_cells_V": {"mean": -0.133, "standard_error": 0.06, "cells": 127, "mean_from_the_stack_with_no_layer": 0.128}, "r2SCAN": {"vacuum_step_hafnia_less_silica_eV": -1.789, "slab_gap_eV": 3.127, "highest_filled_state_shares": {"Si": 0.01, "O": 0.96, "Hf": 0.04, "Ti": 0.0, "In": 0.0}, "lowest_empty_state_shares": {"Si": 0.01, "O": 0.18, "Hf": 0.0, "Ti": 0.81, "In": 0.0}, "threshold_shift_V": -0.613, "largest_force_left_eV_per_angstrom": 0.057, "dopants": {"In": {"effective_coordination_number": 4.44, "oxygen_bond_angstrom": 2.126, "share_of_its_oxygens_on_Si": 0.4, "share_of_its_oxygens_on_Hf": 0.7}, "Ti": {"effective_coordination_number": 4.5, "oxygen_bond_angstrom": 1.896, "share_of_its_oxygens_on_Si": 0.56, "share_of_its_oxygens_on_Hf": 0.48}}, "Si_O_Si_bridges": 38, "oxygens_on_one_Si": 21, "O_O_bonds": 0}, "structure_from_the_learned_potentials": {"cell_angstrom": [10.5, 10.5, 29.0], "elements": "Si O O O O O Si Si Si O O Si O O O O Si O Si O O Si Si O O O Si O O Si O O Si Si O Si O Si O O Si Si Si O O O O O Si O O O O O O O O O Si O O O Si O Si O Si O O O Si O Hf Hf Hf O O O O O O O O O O O O Hf Hf Hf O O Hf Hf Hf O Hf Hf O Hf Hf O O O O O Hf O O O Hf Hf O Hf O O O Hf O Hf O O O O O O O O Hf O O O O O O Hf Hf Hf O Hf O O O O Ti O Ti O O Ti O O Ti Ti O Ti O O O O O In O In O O O", "tags": "11100010111010010101100000010100011110001100100101010010101101101001010122221122211221111112112221212121112211112111221221111222221221212221112211111111111111111111111", "positions_angstrom": [[8.697, 5.943, 11.459], [9.022, 5.338, 9.976], [4.144, 10.365, 10.167], [1.648, 9.165, 5.683], [3.771, 7.743, 5.305], [7.476, 1.032, 5.946], [9.826, 2.056, 13.618], [8.667, 5.42, 8.359], [3.489, 7.588, 11.488], [9.883, 1.525, 12.115], [2.18, 3.792, 12.394], [5.131, 8.196, 6.092], [0.145, 9.347, 12.313], [7.151, 5.95, 8.239], [3.136, 3.356, 7.248], [5.017, 7.514, 11.956], [9.757, 3.975, 6.336], [9.935, 6.583, 12.348], [4.71, 3.02, 7.22], [3.923, 2.461, 10.91], [2.104, 4.077, 9.58], [0.182, 9.459, 6.299], [2.316, 7.725, 6.001], [6.136, 0.165, 7.968], [9.752, 8.157, 5.961], [8.655, 4.036, 7.525], [6.038, 0.501, 6.408], [1.786, 0.778, 11.278], [9.465, 2.635, 5.531], [2.962, 3.796, 10.952], [4.958, 1.707, 6.282], [1.26, 6.576, 5.582], [10.224, 6.617, 6.146], [3.228, 0.087, 11.536], [6.386, 3.545, 11.162], [5.477, 2.548, 10.324], [9.658, 2.213, 16.471], [5.891, 5.716, 7.25], [1.317, 1.88, 8.55], [0.708, 3.971, 7.054], [5.715, 10.375, 9.56], [1.962, 5.643, 15.519], [0.189, 0.71, 8.708], [9.818, 6.382, 7.718], [6.88, 8.979, 12.892], [0.458, 9.828, 7.875], [9.933, 0.17, 5.583], [6.286, 1.141, 10.388], [9.016, 1.282, 6.299], [2.652, 4.063, 15.187], [6.062, 6.858, 6.076], [10.145, 0.154, 10.086], [9.345, 1.273, 7.92], [4.539, 5.926, 8.142], [3.413, 7.475, 9.918], [2.402, 7.455, 7.611], [7.489, 6.974, 11.254], [9.585, 5.311, 5.408], [0.262, 0.278, 11.555], [0.843, 6.347, 14.397], [4.741, 8.423, 7.663], [2.759, 9.005, 11.83], [8.811, 8.645, 16.667], [5.104, 2.772, 8.764], [6.467, 8.171, 11.565], [5.697, 9.625, 5.585], [1.774, 3.389, 8.119], [5.926, 7.275, 15.771], [5.662, 4.224, 6.65], [4.004, 5.008, 11.379], [3.788, 7.325, 8.418], [6.375, 9.024, 10.174], [4.374, 4.628, 23.255], [7.875, 9.881, 23.273], [6.124, 1.964, 22.159], [7.874, 0.849, 21.881], [6.191, 7.656, 20.028], [5.092, 4.907, 16.595], [6.126, 8.586, 23.643], [4.376, 3.375, 21.67], [7.878, 8.63, 21.688], [2.755, 1.379, 15.75], [3.338, 6.267, 14.602], [6.122, 5.776, 23.688], [6.121, 0.53, 23.695], [6.66, 10.346, 15.563], [5.919, 4.701, 19.161], [1.2, 3.573, 19.576], [2.909, 0.766, 17.861], [8.05, 8.545, 19.656], [1.24, 2.315, 17.845], [4.374, 0.848, 21.873], [3.883, 7.698, 16.062], [4.358, 3.397, 19.514], [4.374, 9.883, 23.27], [0.874, 0.849, 21.874], [0.874, 4.63, 23.261], [9.812, 5.753, 17.315], [4.377, 8.628, 21.687], [6.274, 6.164, 17.614], [7.873, 4.628, 23.259], [2.252, 6.649, 16.747], [2.624, 0.532, 23.691], [4.147, 2.536, 17.634], [7.755, 1.949, 18.046], [2.829, 4.638, 19.506], [2.626, 7.218, 22.168], [9.621, 3.336, 23.634], [9.583, 7.392, 20.023], [9.657, 2.419, 19.862], [4.309, 8.446, 19.583], [9.889, 1.108, 18.266], [9.627, 8.589, 23.644], [7.624, 3.394, 19.415], [2.723, 2.041, 19.992], [7.627, 8.003, 17.714], [7.875, 6.104, 21.875], [9.624, 1.967, 22.163], [10.091, 7.797, 17.271], [9.626, 7.22, 22.169], [2.626, 5.777, 23.688], [9.163, 10.109, 19.497], [3.696, 0.535, 13.032], [8.033, 5.066, 18.006], [2.53, 7.696, 19.989], [2.626, 3.337, 23.626], [0.87, 3.376, 21.677], [9.626, 0.532, 23.695], [2.624, 1.966, 22.157], [7.874, 3.377, 21.674], [4.189, 10.265, 19.017], [9.624, 5.777, 23.689], [0.876, 6.101, 21.874], [1.113, 10.374, 18.471], [0.875, 8.627, 21.687], [7.723, 1.454, 16.055], [0.874, 9.883, 23.27], [6.125, 7.219, 22.167], [6.123, 3.334, 23.628], [1.062, 2.654, 15.743], [8.361, 8.323, 15.171], [8.987, 10.252, 16.859], [4.376, 6.102, 21.87], [2.624, 8.589, 23.641], [4.557, 3.405, 15.895], [0.68, 4.71, 16.257], [1.098, 7.94, 13.048], [4.635, 7.335, 17.957], [6.152, 2.611, 15.577], [6.56, 8.786, 14.71], [8.324, 4.836, 12.662], [4.538, 9.03, 14.563], [9.744, 5.344, 13.989], [3.444, 4.943, 13.172], [0.412, 1.204, 14.448], [3.146, 10.242, 14.677], [4.892, 3.981, 13.857], [6.1, 2.287, 20.089], [8.227, 2.09, 14.046], [0.035, 4.996, 18.94], [10.384, 3.565, 13.988], [6.768, 3.438, 13.154], [3.214, 9.586, 16.62], [0.734, 8.606, 19.444], [1.85, 8.936, 14.352], [8.792, 5.547, 15.424], [2.387, 6.707, 12.289]]}, "structure_after_r2SCAN": {"cell_angstrom": [10.5, 10.5, 29.0], "elements": "Si O O O O O Si Si Si O O Si O O O O Si O Si O O Si Si O O O Si O O Si O O Si Si O Si O Si O O Si Si Si O O O O O Si O O O O O O O O O Si O O O Si O Si O Si O O O Si O Hf Hf Hf O O O O O O O O O O O O Hf Hf Hf O O Hf Hf Hf O Hf Hf O Hf Hf O O O O O Hf O O O Hf Hf O Hf O O O Hf O Hf O O O O O O O O Hf O O O O O O Hf Hf Hf O Hf O O O O Ti O Ti O O Ti O O Ti Ti O Ti O O O O O In O In O O O", "tags": "11100010111010010101100000010100011110001100100101010010101101101001010122221122211221111112112221212121112211112111221221111222221221212221112211111111111111111111111", "positions_angstrom": [[8.728, 6.085, 11.411], [9.021, 5.377, 9.971], [4.176, 10.541, 10.108], [1.648, 9.165, 5.683], [3.771, 7.743, 5.305], [7.476, 1.032, 5.946], [10.024, 2.41, 13.489], [8.667, 5.42, 8.359], [3.558, 7.86, 11.447], [10.027, 1.867, 11.984], [2.3, 4.019, 12.396], [5.131, 8.196, 6.092], [0.244, 9.696, 12.448], [7.151, 5.95, 8.239], [3.136, 3.356, 7.248], [5.063, 7.72, 11.97], [9.757, 3.975, 6.336], [9.982, 6.776, 12.221], [4.71, 3.02, 7.22], [3.99, 2.593, 10.932], [2.106, 4.098, 9.572], [0.182, 9.459, 6.299], [2.316, 7.725, 6.001], [6.136, 0.165, 7.968], [9.752, 8.157, 5.961], [8.655, 4.036, 7.525], [6.038, 0.501, 6.408], [1.849, 1.019, 11.202], [9.465, 2.635, 5.531], [3.017, 3.929, 10.924], [4.958, 1.707, 6.282], [1.26, 6.576, 5.582], [10.224, 6.617, 6.146], [3.303, 0.38, 11.465], [6.449, 3.668, 11.126], [5.544, 2.644, 10.318], [9.877, 2.668, 16.299], [5.891, 5.716, 7.25], [1.317, 1.88, 8.55], [0.708, 3.971, 7.054], [5.748, 10.486, 9.549], [2.132, 6.106, 15.395], [0.189, 0.71, 8.708], [9.818, 6.382, 7.718], [6.991, 9.23, 12.772], [0.458, 9.828, 7.875], [9.933, 0.17, 5.583], [6.347, 1.234, 10.392], [9.016, 1.282, 6.299], [2.839, 4.528, 15.107], [6.062, 6.858, 6.076], [10.194, 0.186, 10.118], [9.345, 1.273, 7.92], [4.539, 5.926, 8.142], [3.467, 7.689, 9.892], [2.402, 7.455, 7.611], [7.504, 7.098, 11.218], [9.585, 5.311, 5.408], [0.338, 0.536, 11.538], [0.975, 6.794, 14.289], [4.741, 8.423, 7.663], [2.835, 9.279, 11.826], [9.047, 9.182, 16.494], [5.104, 2.772, 8.764], [6.527, 8.325, 11.531], [5.697, 9.625, 5.585], [1.774, 3.389, 8.119], [6.123, 7.742, 15.61], [5.662, 4.224, 6.65], [4.026, 5.194, 11.223], [3.788, 7.325, 8.418], [6.383, 9.121, 10.126], [4.622, 5.266, 23.071], [8.122, 10.519, 23.089], [6.371, 2.602, 21.974], [8.122, 1.487, 21.697], [6.435, 8.271, 19.852], [5.363, 5.39, 16.425], [6.373, 9.224, 23.458], [4.623, 4.013, 21.486], [8.125, 9.268, 21.504], [2.981, 1.858, 15.642], [3.494, 6.709, 14.481], [6.369, 6.414, 23.504], [6.368, 1.168, 23.51], [6.825, 10.803, 15.496], [6.157, 5.29, 18.992], [1.443, 4.172, 19.385], [3.136, 1.317, 17.749], [8.278, 9.161, 19.474], [1.46, 2.878, 17.684], [4.622, 1.486, 21.689], [4.05, 8.157, 15.936], [4.61, 3.981, 19.329], [4.621, 10.521, 23.086], [1.121, 1.487, 21.69], [1.121, 5.268, 23.076], [10.054, 6.325, 17.14], [4.624, 9.266, 21.502], [6.531, 6.691, 17.441], [8.12, 5.266, 23.074], [2.396, 7.111, 16.633], [2.872, 1.17, 23.507], [4.396, 3.07, 17.467], [7.98, 2.546, 17.877], [3.079, 5.213, 19.304], [2.873, 7.856, 21.983], [9.868, 3.974, 23.449], [9.818, 8.017, 19.841], [9.896, 3.04, 19.687], [4.567, 9.022, 19.391], [10.109, 1.679, 18.128], [9.875, 9.227, 23.46], [7.88, 3.988, 19.246], [2.97, 2.63, 19.805], [7.89, 8.504, 17.541], [8.122, 6.742, 21.691], [9.871, 2.605, 21.978], [10.358, 8.376, 17.086], [9.873, 7.858, 21.984], [2.873, 6.415, 23.504], [9.331, 10.754, 19.351], [3.794, 0.854, 12.936], [8.302, 5.628, 17.887], [2.79, 8.277, 19.812], [2.873, 3.975, 23.442], [1.117, 4.014, 21.492], [9.873, 1.17, 23.511], [2.872, 2.604, 21.972], [8.121, 4.015, 21.489], [4.469, 10.85, 18.858], [9.871, 6.415, 23.504], [1.123, 6.739, 21.69], [1.334, 10.949, 18.356], [1.122, 9.265, 21.502], [7.917, 1.902, 15.932], [1.122, 10.521, 23.085], [6.372, 7.857, 21.982], [6.37, 3.972, 23.443], [1.252, 3.11, 15.579], [8.59, 8.856, 15.006], [9.188, 10.78, 16.73], [4.623, 6.74, 21.685], [2.872, 9.227, 23.456], [4.761, 3.917, 15.738], [0.822, 5.17, 16.075], [1.319, 8.35, 13.078], [4.868, 7.837, 17.8], [6.362, 3.087, 15.296], [6.752, 9.236, 14.607], [8.376, 5.055, 12.674], [4.728, 9.52, 14.508], [9.866, 5.72, 13.887], [3.535, 5.299, 13.032], [0.67, 1.61, 14.298], [3.314, 10.703, 14.637], [5.0, 4.432, 13.723], [6.343, 2.889, 19.912], [8.447, 2.35, 13.942], [0.309, 5.62, 18.768], [10.52, 3.94, 13.867], [6.858, 3.659, 13.124], [3.395, 10.049, 16.565], [0.997, 9.118, 19.219], [2.086, 9.301, 14.376], [8.938, 6.078, 15.316], [2.459, 6.97, 12.222]]}, "run_times": ["melt and quench of 2 cells with the learned potential PET-MAD, 64 runs (167 atoms): 2,274 to 6,223 s each on 4 vCPUs (AMD EPYC, Intel Xeon).", "r²SCAN relaxation, 128 runs (167 atoms): 106 to 886 s each on 16 vCPUs (AMD EPYC, Intel Xeon).", "HSE06 single point, 4 runs (167 atoms): 436 to 831 s each on 16 vCPUs (AMD EPYC, Intel Xeon)."]}